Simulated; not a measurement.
{"material": "amorphous SiO₂/largely crystalline HfO₂ with an oxide layer of 75% Ta and 25% Mg", "family": "dipole layers between amorphous silica and largely crystalline hafnia", "design": {"dopant": "Mg", "codopant": "Ta", "share": 75}, "added_cations_1e14_per_cm2": {"Mg": 1.81, "Ta": 5.44}, "method": "Learned potentials made this structure. NEP89 quenched the two films, and PET-MAD relaxed them, and then, with every mass set to 25 u, melted the middle of the stack at 5000 K, held it at 3200 K for 4.5 ps, cooled it to 1400 K in 9 ps and then to 100 K, and relaxed it. r²SCAN at 500 eV (PAW, Γ point, dipole correction) then relaxed it for up to 12 steps, towards 0.12 eV/Å. Atoms tagged 0 stayed where the potentials put them, and those tagged 2 moved as one body. The undoped stacks' and crystalline oxides' values were calculated beforehand in the DFT code, with the same PAW files. A threshold shift is the vacuum step of a blank, which is the same stack with a layer of HfO₂, less this stack's.", "check_against_measurements": "This method missed its check: for six elements, differences between mean shifts were 0.32 V off, where 0.25 was allowed and predicting no change gives 0.44. That supports a large change's direction, and not its size. The other quantities are unchecked.", "limits": "There is no silicon channel, gate metal or fixed charge, and the layer was put at the interface by hand. The potentials have no explicit long-range electrostatics. PET-MAD's energies favour large dipoles more than r²SCAN's do, so it probably exaggerates differences between layers. The slab's free faces can set its gap. The melt's height is fixed by an assumed volume for each oxide, which the added thickness mostly repeats.", "note": "This is one small glass. Its step scatters from glass to glass by 0.6 to 1.2 V, depending on the layer, so only the mean of many is a prediction. A state's shares are as the DFT code divides it among the atoms, and another division would give other shares.", "zero_of_the_shifts": "The blank only adds HfO₂ to HfO₂, which should shift nothing, yet its vacuum step lies 0.26 ± 0.05 V from that of the stack with no layer, for an unknown cause. So the zero of these shifts is unsure by about that much, and those from the blank were mostly more negative than the measured ones. This layer's mean shift is negative from the blank and positive from the stack with no layer, so the calculation doesn't show which way it moves a threshold.", "threshold_shift_of_all_cells_V": {"mean": -0.148, "standard_error": 0.067, "cells": 127, "mean_from_the_stack_with_no_layer": 0.116}, "r2SCAN": {"vacuum_step_hafnia_less_silica_eV": -1.611, "slab_gap_eV": 3.917, "highest_filled_state_shares": {"Si": 0.01, "O": 0.96, "Hf": 0.01, "Ta": 0.02, "Mg": 0.0}, "lowest_empty_state_shares": {"Si": 0.0, "O": 0.39, "Hf": 0.61, "Ta": 0.0, "Mg": 0.0}, "threshold_shift_V": 0.37, "largest_force_left_eV_per_angstrom": 0.113, "dopants": {"Mg": {"effective_coordination_number": 3.98, "oxygen_bond_angstrom": 2.052, "share_of_its_oxygens_on_Si": 0.43, "share_of_its_oxygens_on_Hf": 0.14}, "Ta": {"effective_coordination_number": 4.84, "oxygen_bond_angstrom": 1.919, "share_of_its_oxygens_on_Si": 0.29, "share_of_its_oxygens_on_Hf": 0.33}}, "Si_O_Si_bridges": 43, "oxygens_on_one_Si": 10, "O_O_bonds": 0}, "structure_from_the_learned_potentials": {"cell_angstrom": [10.5, 10.5, 29.0], "elements": "Si Si O O O O Si Si O Si Si Si O O Si O O O O O Si Si Si O Si Si O O Si Si O Si O O O O O Si Si O O O O O O O O O O O Si O Si O O O Si O O O Si O O O O O O O O Si Si O O O O O Hf Hf Hf O O O Hf O O O O O Hf O Hf O Hf O O O O Hf O O Hf O Hf Hf Hf O O Hf Hf O Hf O O O O O Hf O O O O O Hf Hf Hf O Hf O Hf O O O O O O Hf O O O O O Hf O Hf O O Ta O Ta O Ta O O O Mg Ta O O Ta O Ta O Mg O O O O O O", "tags": "1110111010001000001010101001111100010000111001100100101001011110011001011121111112121222212121211222122211121122221211122121211222111122222211211111111111111111111111111", "positions_angstrom": [[1.719, 0.242, 12.202], [8.051, 1.126, 9.044], [1.837, 5.67, 9.379], [2.651, 1.291, 7.077], [4.441, 8.521, 13.672], [4.925, 2.383, 14.738], [4.803, 8.209, 12.143], [8.625, 1.405, 5.968], [8.044, 7.372, 12.68], [2.862, 2.906, 7.008], [1.826, 6.92, 8.361], [10.411, 3.842, 5.918], [4.515, 5.744, 9.411], [6.499, 3.457, 7.241], [7.624, 4.631, 7.285], [4.256, 3.054, 6.086], [7.015, 5.874, 6.461], [8.949, 10.359, 5.545], [6.164, 9.065, 11.899], [7.37, 8.236, 5.42], [9.259, 0.738, 11.775], [3.783, 0.12, 7.115], [3.171, 4.789, 9.539], [3.461, 9.398, 6.084], [7.666, 8.529, 11.641], [7.291, 8.768, 8.626], [8.755, 1.414, 7.611], [3.742, 8.872, 17.042], [6.171, 3.323, 15.072], [7.48, 3.996, 10.136], [0.274, 0.976, 12.21], [4.883, 5.367, 10.976], [2.096, 7.242, 5.215], [6.136, 8.044, 7.736], [7.091, 1.838, 5.482], [9.187, 4.273, 13.9], [9.135, 4.276, 6.831], [0.604, 6.722, 5.702], [6.324, 7.329, 6.272], [3.176, 3.6, 8.466], [2.839, 1.139, 12.913], [8.649, 9.767, 12.102], [7.32, 2.456, 9.635], [7.843, 4.937, 8.849], [9.776, 2.42, 5.336], [7.703, 8.108, 10.054], [1.742, 8.314, 9.2], [1.421, 3.504, 6.501], [3.222, 7.095, 7.537], [8.522, 4.152, 11.413], [3.409, 7.758, 6.059], [8.639, 8.682, 7.667], [4.458, 5.708, 15.654], [4.869, 7.239, 5.55], [3.788, 8.594, 10.932], [10.0, 7.893, 5.437], [8.78, 8.806, 6.018], [2.084, 10.482, 10.635], [7.026, 10.352, 8.874], [6.139, 4.39, 10.911], [8.214, 3.434, 12.873], [5.11, 6.616, 11.937], [8.422, 1.854, 12.62], [5.224, 0.85, 6.89], [3.758, 9.966, 8.576], [6.786, 3.66, 13.593], [3.503, 4.441, 11.116], [0.204, 5.249, 5.081], [0.657, 6.54, 7.319], [2.873, 9.339, 9.815], [5.748, 2.313, 6.369], [9.183, 0.843, 10.156], [0.914, 9.339, 16.548], [6.378, 2.405, 20.267], [7.947, 2.448, 23.913], [6.316, 0.815, 18.206], [7.74, 6.033, 18.15], [5.312, 4.198, 19.842], [5.032, 7.516, 19.799], [3.173, 7.925, 19.336], [1.327, 0.768, 15.044], [2.697, 5.952, 23.907], [10.08, 7.738, 19.701], [10.388, 2.45, 23.856], [0.907, 9.46, 20.119], [7.949, 5.946, 23.908], [2.69, 9.451, 23.911], [10.342, 7.703, 21.899], [9.093, 7.7, 23.486], [0.952, 7.516, 18.242], [6.506, 9.447, 22.386], [3.98, 2.724, 19.487], [9.094, 0.697, 23.488], [1.024, 5.922, 20.272], [7.619, 4.194, 22.096], [7.426, 2.858, 16.061], [8.782, 7.866, 18.034], [3.84, 0.699, 23.486], [5.092, 0.698, 21.901], [7.622, 0.695, 22.1], [2.304, 2.267, 18.485], [5.093, 7.697, 21.899], [3.84, 7.7, 23.483], [3.843, 4.2, 23.488], [10.051, 0.645, 19.751], [5.968, 9.45, 20.056], [9.138, 4.149, 17.904], [1.257, 5.952, 22.38], [7.429, 9.406, 18.227], [6.362, 5.97, 20.31], [6.507, 5.946, 22.385], [7.62, 7.699, 22.098], [5.092, 4.198, 21.903], [10.344, 0.699, 21.9], [6.726, 9.301, 16.035], [10.389, 5.952, 23.853], [2.292, 6.029, 18.491], [6.307, 7.578, 18.258], [3.998, 0.089, 15.182], [2.37, 7.703, 22.092], [2.372, 0.702, 22.095], [3.266, 0.36, 19.042], [6.506, 2.445, 22.386], [7.648, 2.418, 18.144], [1.254, 9.452, 22.381], [0.854, 0.767, 18.119], [5.046, 0.851, 19.769], [10.384, 9.452, 23.856], [1.257, 2.451, 22.383], [2.695, 2.451, 23.912], [0.989, 2.368, 20.254], [9.051, 5.918, 19.726], [8.164, 5.766, 16.21], [3.974, 5.631, 19.517], [5.131, 9.447, 23.854], [9.094, 4.196, 23.484], [5.137, 2.447, 23.86], [5.139, 5.951, 23.859], [7.942, 9.448, 23.919], [2.371, 4.201, 22.096], [1.397, 4.158, 18.441], [10.29, 4.175, 19.728], [10.343, 4.197, 21.898], [2.161, 9.313, 18.22], [0.459, 5.187, 15.798], [1.45, 9.33, 13.002], [0.872, 8.677, 14.703], [8.999, 2.416, 19.701], [4.873, 8.968, 15.545], [8.829, 0.55, 17.77], [10.382, 0.644, 16.218], [6.612, 4.212, 18.344], [2.125, 3.417, 14.363], [9.401, 10.096, 15.06], [9.573, 6.191, 13.056], [3.11, 1.755, 14.754], [2.88, 2.209, 16.668], [10.024, 2.485, 16.094], [9.358, 4.304, 15.906], [3.775, 5.502, 14.199], [1.883, 5.283, 14.396], [9.896, 7.599, 14.46], [8.187, 8.584, 14.639], [3.251, 5.62, 16.759], [5.564, 4.57, 15.887], [5.257, 7.076, 15.718], [2.014, 7.307, 14.969], [0.949, 5.675, 12.91], [8.789, 9.527, 19.883]]}, "structure_after_r2SCAN": {"cell_angstrom": [10.5, 10.5, 29.0], "elements": "Si Si O O O O Si Si O Si Si Si O O Si O O O O O Si Si Si O Si Si O O Si Si O Si O O O O O Si Si O O O O O O O O O O O Si O Si O O O Si O O O Si O O O O O O O O Si Si O O O O O Hf Hf Hf O O O Hf O O O O O Hf O Hf O Hf O O O O Hf O O Hf O Hf Hf Hf O O Hf Hf O Hf O O O O O Hf O O O O O Hf Hf Hf O Hf O Hf O O O O O O Hf O O O O O Hf O Hf O O Ta O Ta O Ta O O O Mg Ta O O Ta O Ta O Mg O O O O O O", "tags": "1110111010001000001010101001111100010000111001100100101001011110011001011121111112121222212121211222122211121122221211122121211222111122222211211111111111111111111111111", "positions_angstrom": [[1.69, -0.041, 12.147], [8.087, 1.092, 9.04], [1.86, 5.677, 9.386], [2.651, 1.291, 7.077], [4.258, 8.483, 13.532], [4.921, 2.306, 14.424], [4.798, 8.156, 12.062], [8.625, 1.405, 5.968], [8.107, 7.132, 12.551], [2.862, 2.906, 7.008], [1.826, 6.92, 8.361], [10.411, 3.842, 5.918], [4.545, 5.71, 9.405], [6.499, 3.457, 7.241], [7.624, 4.631, 7.285], [4.256, 3.054, 6.086], [7.015, 5.874, 6.461], [8.949, 10.359, 5.545], [6.23, 8.928, 11.98], [7.37, 8.236, 5.42], [9.317, 0.53, 11.68], [3.783, 0.12, 7.115], [3.185, 4.782, 9.534], [3.461, 9.398, 6.084], [7.696, 8.352, 11.596], [7.291, 8.768, 8.626], [8.755, 1.414, 7.611], [3.696, 8.473, 16.636], [6.251, 3.054, 14.89], [7.514, 3.963, 10.109], [0.292, 0.781, 12.249], [4.917, 5.305, 10.962], [2.096, 7.242, 5.215], [6.136, 8.044, 7.736], [7.091, 1.838, 5.482], [9.404, 3.856, 13.739], [9.135, 4.276, 6.831], [0.604, 6.722, 5.702], [6.324, 7.329, 6.272], [3.176, 3.6, 8.466], [2.93, 0.672, 12.868], [8.742, 9.55, 11.938], [7.372, 2.422, 9.636], [7.843, 4.937, 8.849], [9.776, 2.42, 5.336], [7.637, 8.002, 10.003], [1.714, 8.305, 9.179], [1.421, 3.504, 6.501], [3.222, 7.095, 7.537], [8.61, 4.066, 11.361], [3.409, 7.758, 6.059], [8.639, 8.682, 7.667], [4.602, 5.392, 15.361], [4.869, 7.239, 5.55], [3.852, 8.568, 10.819], [10.0, 7.893, 5.437], [8.78, 8.806, 6.018], [2.035, 10.42, 10.562], [7.026, 10.352, 8.874], [6.197, 4.362, 10.912], [8.301, 3.193, 12.746], [5.107, 6.566, 11.91], [8.39, 1.626, 12.441], [5.224, 0.85, 6.89], [3.758, 9.966, 8.576], [6.917, 3.524, 13.475], [3.537, 4.388, 11.092], [0.204, 5.249, 5.081], [0.657, 6.54, 7.319], [2.869, 9.309, 9.764], [5.748, 2.313, 6.369], [9.274, 0.742, 10.073], [0.84, 8.711, 16.349], [6.463, 1.771, 20.038], [8.036, 1.806, 23.649], [6.43, 0.213, 17.967], [7.816, 5.404, 17.896], [5.416, 3.559, 19.584], [5.121, 6.868, 19.526], [3.306, 7.316, 18.946], [1.571, 0.157, 14.996], [2.786, 5.31, 23.643], [10.16, 7.11, 19.453], [10.478, 1.809, 23.592], [1.01, 8.84, 19.858], [8.038, 5.304, 23.644], [2.779, 8.81, 23.646], [10.431, 7.061, 21.635], [9.182, 7.058, 23.222], [1.027, 6.895, 18.002], [6.596, 8.806, 22.122], [4.083, 2.082, 19.285], [9.183, 0.055, 23.224], [1.116, 5.311, 20.019], [7.709, 3.552, 21.832], [7.406, 2.329, 15.806], [8.844, 7.237, 17.819], [3.93, 0.057, 23.222], [5.182, 0.056, 21.637], [7.711, 0.053, 21.836], [2.402, 1.656, 18.314], [5.182, 7.055, 21.635], [3.93, 7.059, 23.219], [3.932, 3.558, 23.224], [10.131, 0.032, 19.495], [6.064, 8.805, 19.782], [9.264, 3.585, 17.641], [1.346, 5.311, 22.116], [7.501, 8.778, 17.976], [6.458, 5.336, 20.042], [6.596, 5.305, 22.121], [7.71, 7.057, 21.834], [5.182, 3.556, 21.639], [10.433, 0.057, 21.636], [6.896, 8.783, 15.907], [10.479, 5.31, 23.589], [2.39, 5.426, 18.205], [6.353, 6.932, 17.961], [4.526, -0.008, 15.17], [2.46, 7.061, 21.828], [2.461, 0.06, 21.83], [3.359, -0.261, 18.785], [6.595, 1.803, 22.122], [7.761, 1.793, 17.793], [1.343, 8.81, 22.117], [0.959, 0.183, 17.873], [5.147, 0.224, 19.512], [10.474, 8.81, 23.591], [1.346, 1.809, 22.119], [2.785, 1.81, 23.648], [1.075, 1.746, 20.014], [9.131, 5.292, 19.481], [8.354, 5.236, 15.968], [4.061, 4.989, 19.247], [5.221, 8.806, 23.589], [9.183, 3.554, 23.219], [5.227, 1.806, 23.596], [5.228, 5.31, 23.595], [8.031, 8.806, 23.654], [2.461, 3.559, 21.832], [1.497, 3.551, 18.208], [10.38, 3.572, 19.469], [10.432, 3.555, 21.634], [2.186, 8.723, 17.955], [0.706, 4.751, 15.656], [1.371, 8.972, 12.754], [0.937, 8.2, 14.464], [9.101, 1.807, 19.391], [4.983, 8.695, 15.329], [8.95, -0.073, 17.505], [10.468, 0.107, 15.986], [6.74, 3.559, 18.115], [2.174, 2.98, 14.178], [9.523, 9.596, 14.766], [9.638, 5.798, 12.724], [3.259, 1.406, 14.629], [2.971, 1.812, 16.502], [10.06, 1.94, 15.818], [9.622, 3.85, 15.701], [3.914, 5.018, 13.932], [2.016, 4.863, 14.113], [10.005, 7.067, 14.24], [8.29, 8.015, 14.53], [3.401, 5.296, 16.471], [5.74, 4.315, 15.764], [5.368, 6.775, 15.234], [2.144, 6.867, 14.637], [1.029, 5.234, 12.656], [8.895, 8.919, 19.642]]}, "run_times": ["melt and quench of 2 cells with the learned potential PET-MAD, 64 runs (169 atoms): 2,224 to 4,476 s each on 4 vCPUs (AMD EPYC, Intel Xeon).", "r²SCAN relaxation, 128 runs (169 atoms): 119 to 1,225 s each on 16 vCPUs (AMD EPYC, Intel Xeon).", "HSE06 single point, 4 runs (169 atoms): 440 to 830 s each on 16 vCPUs (AMD EPYC, Intel Xeon)."]}